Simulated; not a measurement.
{"formula": "AuCrS2", "space_group": "R3m", "property": "altermagnetism and spin splitting", "method": {"name": "r²SCAN", "program": "our DFT code", "known_error": "Its classing of a given order agreed with a second analysis for all 137 antiferromagnets in our tests, so it is as sure as the calculated order and structure."}, "notes": ["The values leave out spin–orbit coupling.", "The remaining notes are on the crystal's structure and ground state.", "A real form can lie above another if it is made at high pressure or temperature. DFT can also misrank two forms, as r²SCAN puts rutile above anatase, and hcp Co above bcc.", "With spin–orbit coupling a gap in r²SCAN is usually too narrow, so it needn't be nearer the real one than the gap without.", "r²SCAN can choose the wrong magnetic order, or give one to a crystal that really has none."], "caution": "The crystal's structure or ground state is in some doubt; see the notes after the results.", "structure": {"cell": {"a": 3.523, "c": 20.224}, "sites": [["Au", "3a", 0, 0, 0], ["Cr", "3a", 0, 0, 0.1577], ["S", "3a", 0, 0, 0.4248], ["S", "3a", 0, 0, 0.886]], "relaxed_in": "r²SCAN", "starting_structure": "a guess, made by putting other elements into another crystal's structure, and relaxing or resizing it with learned potentials"}, "values": {"is_altermagnet": false, "largest_spin_moment_within_a_sphere_μB": 2.74}, "ground_state": {"method": "r²SCAN", "program": "our DFT code", "energy_above_hull_meV_per_atom": 176, "magnetic_order": "antiferromagnetic"}, "repeats": [{"of": "an analysis of altermagnetism", "report": ["VASP calculated it again in r²SCAN, from its magnetic order and with no atom moved. The largest moment in an atom's sphere is 2.74 μB, where it was 2.74.", "Spin symmetry: it isn't an altermagnet, since a translation takes one spin's atoms to the other's, which makes the two spins' bands the same at every k-point. None of the orders that the ground state searched is one.", "VASP made no search of its own for magnetic orders."], "run_times": {"this_calculation": ["VASP, r²SCAN single point, 2 runs (8 atoms, spin-polarised): 79 s (49 k-points, light settings) and 5.2 min (169 k-points) on 4 vCPUs (AMD EPYC)."]}}], "notes_on_the_results": {"notes": ["In the calculated order, spins are parallel out to 6.10 Å, and opposed in half of the Cr–Cr pairs at 7.04 Å and in all at 7.87 Å. The real crystal's pattern can be another.", "It isn't an altermagnet, since a translation takes one spin's atoms to the other's, which makes the two spins' bands the same at every k-point. None of the orders that were searched is one.", "The remaining notes are on the crystal's structure and ground state.", "The crystal lies 176 meV per atom above another structure of this formula, a measured one (COD 1510099) in space group R-3m.", "Without a U, the gap in r²SCAN of a compound with moments on an open d shell can be several times too narrow."]}}